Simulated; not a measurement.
{"material": "LaZn on InAlAs₂(110)", "family": "metallic compounds on III–V and II–VI semiconductors", "design": {"semiconductor": "InAlAs2", "face": "(110)", "contact": "LaZn"}, "name": "LaZn on InAlAs₂(110)", "semiconductor": "InAlAs2", "semiconductor_face": "(110)", "contact": "LaZn", "contact_structure": "relaxed from COD 9008827", "contact_space_group": "Pm-3m", "spin": "none, so any magnetic order is left out", "terminating_element": null, "segregated_element": null, "method": "Periodic cells of alternating semiconductor and contact, each with two interfaces and its own orientation of the contact, which takes the strain. The learned potential PET-MAD chose each cell's endings and arrangement. Our DFT code then relaxed all but the semiconductor's middle in r²SCAN (PAW, 480 eV). A barrier joins r²SCAN's Fermi level to the bulk's HSE06 band edges through the electrostatic potential in that middle, with spin–orbit coupling in the valence edge. It and the interface energy are means of the cell's two interfaces. The interface energy is against the bulk semiconductor and the strained contact, whose strain energy is the learned potential's, at the chemical potentials given, which are in the middle of any range that is left free, and against the pure element for any added atoms. That with no reservoir has each cell at the potentials that favour it least, of those that the two crystals allow with the difference between the two mixed elements held as given. A relaxation has settled once its forces are under 0.12 eV/Å and the next step promises under 0.03 eV, or once they are under 0.35 eV/Å and two steps have gained under 0.03 eV.", "check_against_measurements": {"summary": "This method failed its comparison with measurements on such contacts. Against 47 published barriers of cleanly laid contacts on III–V crystals, nearly all pure metals and two on an antimony-covered face, it was 0.30 eV off (root mean square), and 0.19 eV too low on average. The difference between two contacts on one crystal was 0.22 eV off, which is worse than the 0.17 eV of predicting none, though the difference between two semiconductors under one metal did beat that. These compounds, the ordered alloys and interface energies are unchecked. So these values are this method's, and aren't known to be a real contact's.", "properties": {}}, "notes": ["arsenic's chemical potential is against its layers as r²SCAN relaxed them, which lie much further apart than in grey arsenic", "every interface is clean and at 0 K; the search lets the outer 3 to 4 Å of each crystal mix, which for a reactive metal can take up most or all of the contact, as that may be only 11 Å thick", "the search is short and can miss the lowest arrangement, and the barriers have no image lowering or band bending", "the k-mesh is shifted to leave out the zone's centre, so states at a band's very edge aren't sampled; a negative barrier means that the Fermi level lies in the band, and its size is rough", "VASP supplied the band edges' small steps from the k-mesh to the true extrema, and the spin–orbit shift", "the two mixed elements' chemical potentials differ as the energies of formation of InAs and AlAs do, or as nearly as the contact allows", "InAlAs₂ is an ordered crystal, which stands for the alloy with equal parts"], "caution": "Some of these results are doubtful; see the notes after them.", "electron_barrier_eV": 0.33, "hole_barrier_eV": 1.03, "hse06_band_gap_eV": 1.36, "interface_energy_J_per_m2": -1.76, "interface_energy_with_no_reservoir_J_per_m2": -1.49, "values_are": "means over the cells", "cells_without_a_result": 0, "barrier_standard_error_eV": 0.12, "barrier_standard_error_is": "from the difference between a cell's two interfaces", "chemical_potentials_against_the_elements_eV": {"In": -0.37, "Al": -0.85, "As": -0.37, "La": -0.34, "Zn": -0.34}, "cells": [{"contact_face": "(110)", "contact_strains_percent": [-3.7, -4.1], "area_angstrom2": 73.6, "formula": "Al15As38In17La26Zn24", "electron_barrier_eV": 0.39, "hole_barrier_eV": 0.97, "interface_energy_J_per_m2": -1.82, "rough_electron_barriers_at_the_semiconductors_upper_and_lower_faces_from_the_field_in_its_middle_eV": [0.16, 0.63], "depth_of_the_deepest_atom_whose_bonding_differs_from_the_bulks_angstrom": 4.1, "k_mesh": [4, 4, 1], "largest_force_eV_per_angstrom": 0.097, "relaxation_settled": true, "thickest_mixed_layer_angstrom": 7.1, "contact_atoms": 50, "contact_atoms_over_3.6_angstrom_from_the_semiconductors": 17, "structure_from_the_learned_potential": {"lattice_angstrom": [[4.156, 5.901, 0.0], [-8.311, 5.901, 0.0], [-0.281, 2.029, 41.493]], "species": ["Zn", "As", "La", "Zn", "Zn", "Zn", "La", "La", "Zn", "Zn", "La", "La", "As", "Zn", "Zn", "In", "As", "La", "As", "La", "La", "La", "As", "As", "As", "In", "In", "Al", "Al", "Al", "As", "As", "As", "As", "As", "As", "In", "In", "In", "Al", "As", "Al", "As", "Al", "As", "As", "As", "As", "In", "In", "In", "Al", "As", "Al", "As", "Al", "As", "As", "As", "As", "In", "In", "In", "Al", "As", "Al", "As", "Al", "As", "As", "As", "As", "In", "In", "In", "Al", "Al", "Al", "As", "As", "La", "As", "As", "As", "La", "La", "La", "Zn", "In", "As", "La", "In", "Zn", "Zn", "As", "Zn", "La", "La", "Zn", "Zn", "Zn", "La", "Zn", "La", "Zn", "Zn", "Zn", "Zn", "La", "La", "La", "La", "Zn", "Zn", "Zn", "Zn", "La", "La", "La", "La"], "cartesian_positions_angstrom": [[-6.245, 7.59, -17.136], [-2.949, 7.533, -17.012], [-3.8, 10.502, -16.944], [-0.988, 2.303, -16.803], [1.273, 3.92, -16.446], [-4.77, 5.38, -16.821], [-0.075, 8.344, -16.128], [-1.409, 5.19, -15.517], [1.973, 6.087, -15.313], [-1.66, 10.648, -14.642], [0.292, 1.742, -14.175], [-4.219, 7.693, -14.184], [-4.236, 10.638, -13.959], [1.499, 7.723, -13.269], [-3.713, 4.475, -13.333], [-1.139, 8.01, -13.04], [-1.265, 3.911, -12.766], [1.606, 4.842, -12.178], [-6.26, 7.837, -11.714], [-6.347, 4.948, -11.573], [-2.25, 5.944, -10.777], [-1.202, 2.13, -10.175], [-4.284, 10.794, -9.431], [0.118, 4.748, -9.409], [-4.124, 4.347, -9.352], [-6.13, 8.928, -9.235], [-2.194, 8.832, -9.254], [-4.168, 5.761, -7.33], [0.11, 5.933, -7.241], [-4.261, 11.885, -7.192], [2.07, 7.412, -7.367], [-6.22, 7.215, -7.278], [-2.1, 7.139, -7.263], [-4.156, 4.554, -5.194], [-4.156, 10.455, -5.194], [0.0, 4.554, -5.194], [-2.078, 8.852, -5.194], [2.078, 2.951, -5.194], [-2.078, 2.951, -5.194], [-4.156, 5.901, -3.117], [-2.078, 7.249, -3.117], [4.156, 5.901, -3.117], [-6.233, 7.249, -3.117], [0.0, 5.901, -3.117], [2.078, 7.249, -3.117], [-4.156, 4.554, -1.039], [-4.156, 10.455, -1.039], [0.0, 4.554, -1.039], [-2.078, 8.852, -1.039], [2.078, 2.951, -1.039], [-2.078, 2.951, -1.039], [-4.156, 5.901, 1.039], [-2.078, 7.249, 1.039], [4.156, 5.901, 1.039], [-6.233, 7.249, 1.039], [0.0, 5.901, 1.039], [2.078, 7.249, 1.039], [-4.156, 4.554, 3.117], [-4.156, 10.455, 3.117], [0.0, 4.554, 3.117], [-2.078, 8.852, 3.117], [-6.233, 8.852, 3.117], [-2.078, 2.951, 3.117], [-4.156, 5.901, 5.194], [-2.078, 7.249, 5.194], [4.156, 5.901, 5.194], [-6.233, 7.249, 5.194], [0.0, 5.901, 5.194], [2.078, 7.249, 5.194], [-4.22, 4.55, 7.186], [-4.088, 10.294, 7.316], [0.012, 4.701, 7.393], [-2.09, 3.076, 7.174], [-6.242, 8.792, 7.3], [-1.925, 8.595, 7.441], [-0.501, 6.808, 9.01], [3.783, 5.918, 9.209], [-4.31, 5.313, 9.496], [1.935, 7.577, 9.404], [-6.372, 7.069, 9.5], [0.137, 3.6, 10.275], [-1.94, 5.769, 10.785], [-0.987, 9.556, 11.078], [2.885, 4.791, 11.213], [-3.684, 8.258, 10.652], [0.891, 7.362, 12.313], [-6.931, 5.853, 12.28], [-3.789, 4.721, 12.799], [-1.049, 4.55, 13.392], [-4.542, 7.172, 13.573], [2.306, 3.836, 13.891], [-1.162, 9.343, 14.818], [-0.042, 2.218, 14.113], [-2.021, 7.103, 13.636], [2.461, 6.527, 14.831], [-3.339, 5.422, 15.14], [-6.806, 6.154, 16.144], [-0.354, 6.25, 16.288], [0.927, 3.262, 16.615], [-1.077, 9.278, 17.608], [-3.559, 5.464, 17.617], [-3.886, 8.362, 16.472], [2.696, 5.404, 17.066], [-2.166, 2.914, 16.606], [-3.086, 10.361, 18.969], [0.677, 6.84, 19.19], [-5.468, 6.559, 19.049], [-1.053, 4.65, 18.959], [-2.469, 7.388, 19.863], [1.986, 3.757, 19.32], [-3.868, 3.952, 20.313], [-0.424, 1.328, 19.747], [-1.644, 8.222, 22.866], [2.774, 5.519, 22.087], [-3.138, 5.916, 23.006], [0.648, 2.616, 22.267], [-0.215, 5.486, 22.07], [-4.668, 8.525, 21.863], [-2.75, 2.452, 22.834], [-6.262, 5.338, 21.903]]}, "structure_relaxed_in_r2scan": {"lattice_angstrom": [[4.156, 5.901, 0.0], [-8.311, 5.901, 0.0], [-0.22, 2.071, 41.7]], "species": ["Zn", "As", "La", "Zn", "Zn", "Zn", "La", "La", "Zn", "Zn", "La", "La", "As", "Zn", "Zn", "In", "As", "La", "As", "La", "La", "La", "As", "As", "As", "In", "In", "Al", "Al", "Al", "As", "As", "As", "As", "As", "As", "In", "In", "In", "Al", "As", "Al", "As", "Al", "As", "As", "As", "As", "In", "In", "In", "Al", "As", "Al", "As", "Al", "As", "As", "As", "As", "In", "In", "In", "Al", "As", "Al", "As", "Al", "As", "As", "As", "As", "In", "In", "In", "Al", "Al", "Al", "As", "As", "La", "As", "As", "As", "La", "La", "La", "Zn", "In", "As", "La", "In", "Zn", "Zn", "As", "Zn", "La", "La", "Zn", "Zn", "Zn", "La", "Zn", "La", "Zn", "Zn", "Zn", "Zn", "La", "La", "La", "La", "Zn", "Zn", "Zn", "Zn", "La", "La", "La", "La"], "cartesian_positions_angstrom": [[-6.256, 7.566, -17.216], [-2.817, 7.472, -17.19], [-3.7, 10.467, -16.993], [-0.739, 2.279, -16.885], [1.385, 3.904, -16.401], [-4.719, 5.402, -16.909], [0.123, 8.251, -16.361], [-1.43, 5.115, -15.561], [2.261, 6.061, -15.353], [-1.5, 10.482, -14.728], [0.517, 1.785, -14.124], [-4.035, 7.693, -14.332], [-4.057, 10.701, -14.018], [1.666, 7.746, -13.49], [-3.616, 4.334, -13.324], [-0.965, 7.936, -13.217], [-1.142, 3.918, -12.765], [1.74, 4.839, -12.131], [-5.74, 7.82, -11.776], [-6.323, 4.889, -11.574], [-2.393, 6.082, -10.948], [-1.931, 2.376, -10.133], [-4.416, 10.883, -9.516], [-0.026, 4.727, -9.457], [-4.153, 4.396, -9.3], [-6.209, 8.901, -9.31], [-2.266, 8.809, -9.244], [-4.164, 5.811, -7.306], [0.071, 5.889, -7.278], [-4.269, 11.87, -7.26], [2.043, 7.361, -7.301], [-6.238, 7.229, -7.294], [-2.09, 7.159, -7.21], [-4.156, 4.554, -5.194], [-4.156, 10.455, -5.194], [0.0, 4.554, -5.194], [-2.078, 8.852, -5.194], [2.078, 2.951, -5.194], [-2.078, 2.951, -5.194], [-4.156, 5.901, -3.117], [-2.078, 7.249, -3.117], [4.156, 5.901, -3.117], [-6.233, 7.249, -3.117], [0.0, 5.901, -3.117], [2.078, 7.249, -3.117], [-4.156, 4.554, -1.039], [-4.156, 10.455, -1.039], [0.0, 4.554, -1.039], [-2.078, 8.852, -1.039], [2.078, 2.951, -1.039], [-2.078, 2.951, -1.039], [-4.156, 5.901, 1.039], [-2.078, 7.249, 1.039], [4.156, 5.901, 1.039], [-6.233, 7.249, 1.039], [0.0, 5.901, 1.039], [2.078, 7.249, 1.039], [-4.156, 4.554, 3.117], [-4.156, 10.455, 3.117], [0.0, 4.554, 3.117], [-2.078, 8.852, 3.117], [-6.233, 8.852, 3.117], [-2.078, 2.951, 3.117], [-4.156, 5.901, 5.194], [-2.078, 7.249, 5.194], [4.156, 5.901, 5.194], [-6.233, 7.249, 5.194], [0.0, 5.901, 5.194], [2.078, 7.249, 5.194], [-4.238, 4.543, 7.171], [-4.1, 10.283, 7.307], [0.033, 4.642, 7.348], [-2.101, 3.084, 7.182], [-6.23, 8.74, 7.357], [-1.94, 8.567, 7.486], [-0.48, 6.656, 8.883], [3.738, 5.86, 9.237], [-4.402, 5.354, 9.445], [1.883, 7.517, 9.342], [-6.435, 7.038, 9.538], [0.018, 3.486, 10.444], [-1.943, 5.728, 10.666], [-1.076, 9.668, 11.07], [2.79, 4.755, 11.243], [-3.759, 8.196, 10.824], [0.699, 7.41, 12.236], [-7.104, 5.772, 12.472], [-3.929, 4.728, 12.895], [-1.223, 4.773, 13.385], [-4.735, 7.274, 13.668], [2.042, 3.884, 13.992], [-1.277, 9.51, 14.944], [-0.377, 2.29, 13.521], [-2.201, 7.335, 13.764], [2.405, 6.64, 14.765], [-3.506, 5.612, 15.212], [-6.972, 6.329, 16.236], [-0.469, 6.464, 16.273], [0.859, 3.488, 16.876], [-1.026, 9.489, 17.641], [-3.516, 5.61, 17.677], [-3.941, 8.572, 16.603], [2.514, 5.606, 17.07], [-2.165, 3.064, 16.55], [-2.836, 10.42, 19.132], [0.893, 6.764, 19.116], [-5.328, 6.573, 19.125], [-0.774, 4.649, 18.93], [-2.23, 7.344, 19.932], [2.331, 3.844, 19.397], [-3.591, 3.869, 20.306], [-0.233, 1.464, 19.653], [-1.445, 8.224, 22.956], [3.097, 5.652, 22.01], [-2.847, 5.921, 23.064], [0.771, 2.596, 22.304], [0.052, 5.52, 22.059], [-4.489, 8.515, 21.972], [-2.527, 2.414, 23.071], [-6.023, 5.41, 22.003]]}}, {"contact_face": "(210)", "contact_strains_percent": [4.9, -0.9], "area_angstrom2": 98.1, "formula": "Al23As52In24La27Zn24", "electron_barrier_eV": 0.28, "hole_barrier_eV": 1.08, "interface_energy_J_per_m2": -1.71, "rough_electron_barriers_at_the_semiconductors_upper_and_lower_faces_from_the_field_in_its_middle_eV": [0.36, 0.19], "depth_of_the_deepest_atom_whose_bonding_differs_from_the_bulks_angstrom": 4.2, "k_mesh": [4, 2, 1], "largest_force_eV_per_angstrom": 0.064, "relaxation_settled": true, "thickest_mixed_layer_angstrom": 7.7, "contact_atoms": 51, "contact_atoms_over_3.6_angstrom_from_the_semiconductors": 14, "structure_from_the_learned_potential": {"lattice_angstrom": [[8.311, 0.0, 0.0], [0.0, 11.803, 0.0], [0.602, 0.982, 39.366]], "species": ["Zn", "Zn", "Zn", "Al", "Zn", "Zn", "Zn", "As", "As", "La", "As", "La", "As", "As", "La", "La", "La", "La", "Zn", "As", "Al", "In", "La", "In", "As", "As", "In", "In", "Zn", "La", "Al", "Al", "Al", "Al", "As", "As", "As", "As", "As", "As", "As", "As", "In", "In", "In", "In", "Al", "As", "Al", "As", "Al", "As", "Al", "As", "As", "As", "As", "As", "In", "In", "In", "In", "Al", "As", "Al", "As", "Al", "As", "Al", "As", "As", "As", "As", "As", "In", "In", "In", "In", "Al", "As", "Al", "As", "Al", "As", "Al", "As", "As", "As", "As", "As", "In", "In", "In", "In", "Al", "Al", "Al", "As", "Al", "As", "As", "As", "Al", "As", "As", "In", "In", "In", "La", "In", "La", "As", "La", "La", "La", "As", "As", "La", "La", "As", "As", "La", "Zn", "Zn", "Zn", "Zn", "Zn", "Zn", "As", "La", "Zn", "La", "Zn", "Zn", "Zn", "La", "La", "La", "Zn", "Zn", "Zn", "La", "La", "La", "Zn", "Zn", "Zn", "La", "La", "La"], "cartesian_positions_angstrom": [[3.244, 0.651, -16.123], [5.681, 3.2, -16.039], [2.586, 4.842, -15.54], [3.186, 8.932, -15.738], [5.612, 10.227, -16.432], [5.758, 7.932, -15.292], [3.316, 2.755, -14.56], [2.811, 10.664, -14.1], [3.106, 6.912, -14.127], [5.569, 0.763, -13.977], [6.939, 9.962, -14.109], [5.48, 4.87, -13.566], [7.476, 6.794, -12.946], [7.749, 2.703, -13.066], [0.805, 9.096, -12.252], [1.75, 0.864, -12.34], [1.425, 4.888, -12.239], [4.839, 8.878, -12.292], [3.948, 2.864, -11.778], [4.584, 0.391, -11.172], [7.193, 6.647, -10.558], [4.578, 5.154, -10.162], [6.853, 2.11, -10.208], [2.592, 7.473, -10.046], [0.435, 11.345, -9.934], [8.282, 4.666, -9.418], [2.251, 3.05, -9.557], [3.323, 10.44, -9.482], [5.354, 7.965, -9.405], [8.236, 8.94, -8.329], [4.123, 5.665, -7.396], [0.057, 0.286, -7.353], [8.312, 5.781, -7.263], [4.144, 11.792, -7.258], [2.096, 7.18, -7.326], [6.18, 1.422, -7.366], [2.183, 1.556, -7.339], [6.152, 7.153, -7.201], [8.311, 10.455, -5.194], [8.311, 4.554, -5.194], [4.156, 10.455, -5.194], [4.156, 4.554, -5.194], [6.233, 8.852, -5.194], [6.233, 2.951, -5.194], [2.078, 8.852, -5.194], [2.078, 2.951, -5.194], [8.311, 0.0, -3.117], [6.233, 7.249, -3.117], [8.311, 5.901, -3.117], [6.233, 1.348, -3.117], [4.156, 0.0, -3.117], [2.078, 7.249, -3.117], [4.156, 5.901, -3.117], [2.078, 1.348, -3.117], [8.311, 10.455, -1.039], [8.311, 4.554, -1.039], [4.156, 10.455, -1.039], [4.156, 4.554, -1.039], [6.233, 8.852, -1.039], [6.233, 2.951, -1.039], [2.078, 8.852, -1.039], [2.078, 2.951, -1.039], [8.311, 0.0, 1.039], [6.233, 7.249, 1.039], [8.311, 5.901, 1.039], [6.233, 1.348, 1.039], [4.156, 0.0, 1.039], [2.078, 7.249, 1.039], [4.156, 5.901, 1.039], [2.078, 1.348, 1.039], [8.311, 10.455, 3.117], [8.311, 4.554, 3.117], [4.156, 10.455, 3.117], [4.156, 4.554, 3.117], [6.233, 8.852, 3.117], [6.233, 2.951, 3.117], [2.078, 8.852, 3.117], [2.078, 2.951, 3.117], [8.311, 0.0, 5.194], [6.233, 7.249, 5.194], [8.311, 5.901, 5.194], [6.233, 1.348, 5.194], [4.156, 0.0, 5.194], [2.078, 7.249, 5.194], [4.156, 5.901, 5.194], [2.078, 1.348, 5.194], [4.174, 4.533, 7.177], [4.123, 10.419, 7.3], [8.31, 10.464, 7.3], [0.016, 4.581, 7.29], [6.265, 2.984, 7.205], [2.078, 2.972, 7.263], [6.231, 8.844, 7.288], [2.066, 8.781, 7.35], [3.99, 11.805, 9.342], [4.43, 5.659, 9.319], [8.36, 11.869, 9.336], [6.052, 1.468, 9.376], [-0.051, 5.752, 9.483], [6.311, 7.265, 9.384], [2.035, 1.532, 9.464], [2.202, 7.101, 9.509], [5.045, 3.421, 10.91], [8.429, 10.44, 11.374], [3.882, 10.773, 11.673], [7.64, 3.976, 11.739], [6.258, 8.73, 11.634], [2.124, 8.615, 11.872], [2.328, 5.189, 11.759], [2.811, 1.889, 12.085], [6.352, 0.486, 12.168], [7.301, 5.636, 14.049], [1.794, 11.291, 14.118], [5.251, 3.343, 14.187], [5.047, 7.603, 14.39], [7.361, 0.988, 14.911], [3.212, 5.389, 14.574], [0.89, 3.423, 15.0], [1.028, 7.424, 15.257], [3.063, 1.565, 15.962], [3.233, 9.408, 15.971], [5.27, 11.482, 16.786], [6.924, 5.391, 16.841], [6.796, 2.555, 17.041], [0.462, 0.82, 17.115], [8.166, 9.967, 17.223], [6.451, 8.142, 17.087], [2.163, 10.545, 18.068], [1.234, 5.46, 17.487], [3.933, 4.037, 17.467], [2.73, 1.239, 18.567], [3.561, 7.726, 18.472], [5.869, 5.802, 19.353], [6.039, 9.376, 19.323], [5.586, 1.857, 19.25], [0.102, 7.523, 19.372], [-0.112, 11.655, 19.906], [-0.034, 3.582, 19.456], [1.967, 6.182, 21.401], [2.01, 9.203, 21.143], [2.063, 1.894, 21.02], [4.899, 7.537, 21.907], [4.162, 11.373, 20.683], [4.268, 3.936, 21.311], [7.511, 5.826, 21.753], [7.402, 9.311, 21.637], [6.554, 1.822, 21.988], [0.908, 7.928, 23.685], [1.083, 11.787, 23.207], [0.947, 3.798, 23.418]]}, "structure_relaxed_in_r2scan": {"lattice_angstrom": [[8.311, 0.0, 0.0], [0.0, 11.803, 0.0], [0.717, 0.798, 39.487]], "species": ["Zn", "Zn", "Zn", "Al", "Zn", "Zn", "Zn", "As", "As", "La", "As", "La", "As", "As", "La", "La", "La", "La", "Zn", "As", "Al", "In", "La", "In", "As", "As", "In", "In", "Zn", "La", "Al", "Al", "Al", "Al", "As", "As", "As", "As", "As", "As", "As", "As", "In", "In", "In", "In", "Al", "As", "Al", "As", "Al", "As", "Al", "As", "As", "As", "As", "As", "In", "In", "In", "In", "Al", "As", "Al", "As", "Al", "As", "Al", "As", "As", "As", "As", "As", "In", "In", "In", "In", "Al", "As", "Al", "As", "Al", "As", "Al", "As", "As", "As", "As", "As", "In", "In", "In", "In", "Al", "Al", "Al", "As", "Al", "As", "As", "As", "Al", "As", "As", "In", "In", "In", "La", "In", "La", "As", "La", "La", "La", "As", "As", "La", "La", "As", "As", "La", "Zn", "Zn", "Zn", "Zn", "Zn", "Zn", "As", "La", "Zn", "La", "Zn", "Zn", "Zn", "La", "La", "La", "Zn", "Zn", "Zn", "La", "La", "La", "Zn", "Zn", "Zn", "La", "La", "La"], "cartesian_positions_angstrom": [[3.17, 0.907, -16.403], [5.417, 3.095, -16.306], [2.536, 4.773, -15.649], [3.207, 9.332, -15.863], [5.56, 10.296, -16.616], [5.623, 7.844, -15.514], [3.058, 2.67, -14.524], [1.986, 9.962, -13.806], [3.423, 6.815, -14.598], [5.455, 0.724, -14.12], [6.595, 9.782, -14.267], [5.569, 4.738, -13.795], [7.514, 6.617, -12.833], [7.788, 2.502, -13.096], [-0.154, 9.281, -11.767], [1.769, 0.669, -12.232], [1.505, 4.83, -12.304], [4.324, 8.72, -12.427], [3.909, 2.809, -11.907], [4.616, 0.09, -11.396], [7.348, 6.388, -10.413], [4.534, 5.374, -10.28], [6.624, 2.095, -10.279], [2.38, 7.569, -10.059], [0.2, 11.514, -9.762], [8.392, 4.406, -9.356], [2.496, 3.096, -9.529], [4.004, 10.167, -9.371], [5.658, 8.051, -9.597], [8.272, 9.016, -8.166], [4.158, 5.673, -7.428], [0.052, 0.438, -7.37], [8.325, 5.729, -7.298], [4.203, 11.797, -7.256], [2.104, 7.137, -7.309], [6.17, 1.502, -7.341], [2.247, 1.546, -7.341], [6.185, 7.149, -7.238], [8.311, 10.455, -5.194], [8.311, 4.554, -5.194], [4.156, 10.455, -5.194], [4.156, 4.554, -5.194], [6.233, 8.852, -5.194], [6.233, 2.951, -5.194], [2.078, 8.852, -5.194], [2.078, 2.951, -5.194], [8.311, 0.0, -3.117], [6.233, 7.249, -3.117], [8.311, 5.901, -3.117], [6.233, 1.348, -3.117], [4.156, 0.0, -3.117], [2.078, 7.249, -3.117], [4.156, 5.901, -3.117], [2.078, 1.348, -3.117], [8.311, 10.455, -1.039], [8.311, 4.554, -1.039], [4.156, 10.455, -1.039], [4.156, 4.554, -1.039], [6.233, 8.852, -1.039], [6.233, 2.951, -1.039], [2.078, 8.852, -1.039], [2.078, 2.951, -1.039], [8.311, 0.0, 1.039], [6.233, 7.249, 1.039], [8.311, 5.901, 1.039], [6.233, 1.348, 1.039], [4.156, 0.0, 1.039], [2.078, 7.249, 1.039], [4.156, 5.901, 1.039], [2.078, 1.348, 1.039], [8.311, 10.455, 3.117], [8.311, 4.554, 3.117], [4.156, 10.455, 3.117], [4.156, 4.554, 3.117], [6.233, 8.852, 3.117], [6.233, 2.951, 3.117], [2.078, 8.852, 3.117], [2.078, 2.951, 3.117], [8.311, 0.0, 5.194], [6.233, 7.249, 5.194], [8.311, 5.901, 5.194], [6.233, 1.348, 5.194], [4.156, 0.0, 5.194], [2.078, 7.249, 5.194], [4.156, 5.901, 5.194], [2.078, 1.348, 5.194], [4.163, 4.522, 7.173], [4.135, 10.423, 7.271], [8.295, 10.459, 7.279], [0.021, 4.58, 7.288], [6.267, 2.995, 7.196], [2.074, 2.948, 7.298], [6.224, 8.832, 7.308], [2.064, 8.807, 7.334], [4.026, 11.788, 9.329], [4.392, 5.709, 9.295], [8.358, 11.851, 9.322], [6.063, 1.494, 9.354], [-0.088, 5.789, 9.473], [6.274, 7.305, 9.422], [2.052, 1.466, 9.456], [2.169, 7.122, 9.443], [5.07, 3.494, 10.89], [8.431, 10.458, 11.368], [4.031, 10.661, 11.562], [7.681, 4.011, 11.748], [6.287, 8.736, 11.718], [2.171, 8.676, 11.793], [2.348, 5.357, 11.83], [2.72, 2.02, 12.078], [6.375, 0.515, 12.138], [7.289, 5.57, 14.135], [1.751, 11.363, 14.082], [5.234, 3.282, 14.208], [5.117, 7.614, 14.503], [7.337, 0.997, 14.874], [3.25, 5.395, 14.632], [0.916, 3.406, 15.029], [1.012, 7.424, 15.262], [3.089, 1.542, 16.0], [3.178, 9.467, 15.851], [5.31, 11.413, 16.798], [7.013, 5.238, 16.853], [6.775, 2.524, 17.031], [0.402, 0.791, 17.128], [8.184, 9.808, 17.359], [6.507, 8.002, 17.214], [2.155, 10.712, 17.89], [1.249, 5.372, 17.481], [3.992, 4.092, 17.448], [2.717, 1.335, 18.583], [3.51, 7.965, 18.395], [5.896, 6.055, 19.165], [6.191, 9.205, 19.406], [5.57, 1.769, 19.211], [0.401, 7.382, 19.455], [-0.15, 11.556, 19.982], [-0.1, 3.53, 19.533], [1.781, 6.144, 21.788], [1.934, 9.261, 21.382], [2.03, 1.804, 21.046], [4.726, 7.484, 21.738], [4.083, 11.267, 20.68], [4.146, 4.012, 20.922], [7.478, 5.969, 22.056], [7.506, 9.074, 21.707], [6.399, 1.702, 21.874], [1.175, 8.261, 24.146], [1.086, 11.908, 23.436], [0.912, 3.711, 23.473]]}}], "notes_on_the_results": {"notes": ["in cells 1 and 2 the two interfaces together are rich in the semiconductor's anions, as the search could choose among a face's endings and add atoms; a real contact with fewer to draw on could have another barrier", "in all of its cells the two crystals have mixed, so the interface isn't abrupt: the barrier there is that of the mixed layer found, and not of the contact's own crystal and face, and the interface energy includes the heat of that reaction, as far as this thin cell and short search let it go", "the search could add or remove atoms at the chemical potentials given, as if from a reservoir, and the interface energy includes what that gained; had the two crystals been their only source, with pure elements left over or the alloy's proportions shifted, the same cells would give −1.49 J/m², or less if those elements reacted in turn", "in cell 2 the thin contact has sheared, changed its structure or lost its order, as most atoms in its middle have left its crystal's sites, and the interface energy includes what that gained"]}, "run_times": ["structure search with the learned potential PET-MAD, 2 runs (120 to 150 atoms): 424 to 497 s each on 16 vCPUs (Intel Xeon).", "r²SCAN relaxation in our DFT code, 2 runs (120 to 150 atoms): 424 to 433 s each on 16 vCPUs (AMD EPYC).", "r²SCAN single point in our DFT code (120 atoms): 1,762 s on 16 vCPUs (Intel Xeon).", "r²SCAN single point in our DFT code (150 atoms): 92 s on 60 vCPUs (AMD EPYC)."]}